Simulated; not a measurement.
{"formula": "YHf4Rh5", "space_group": "P4/mmm", "property": "orbital make-up of the electronic states", "method": {"name": "r²SCAN, with Löwdin's projections of the states", "program": "our DFT code", "known_error": "In our tests on 61 crystals, our DFT code and VASP agreed within 0.05 eV on a centre and 1 point on a share nine times in ten, but another choice of orbitals often changes a share by 10 to 60% of itself, and typically moves a centre by 0.1 eV, or by 0.3 for an early metal's d and 0.7 for a metal's p."}, "notes": ["Our DFT code projects the states on free atoms' orbitals, made orthogonal by Löwdin's method, and our own script averages over energy, so counts and shares are approximate.", "A shell's centre is the mean energy of the middle 80% of its filled states, over all its element's atoms, and its marks are the means around their 10% and 90% points. Its count includes its share of the bonds, so a formally empty shell has one too.", "Energies are from the Fermi level, and states are counted down to −12 eV, or −17 for Y 4d and Hf 5d. A shell may have gaps between its marks, so its centre is a mean and needn't be a level. Weight in a distant band can pull a mark far out, and the centre too.", "Densities of states are of both spins, and are converged to about 5%, except beside narrow peaks and in dips. Those at the Fermi level are averaged over about 0.1 eV, so beside a steep edge they take in its tail.", "The rest of the states lies in shells that aren't named, such as most elements' outer s, or in no orbital, as between the atoms. Most metals' empty p shells aren't projected on, so their neighbours' counts and shares take in part of that weight.", "The d shell of Y is wide enough to take in part of the neighbours' states, so its weight in the filled states and at the Fermi level can be too high.", "These states are calculated without spin–orbit coupling, which would split Hf 5d."], "values": {"filled_shells": {"Y 4d": {"electrons_per_atom": 2.0, "centre_eV": -2.26, "lower_mark_eV": -4.2, "upper_mark_eV": -0.3}, "Hf 5d": {"electrons_per_atom": 2.8, "centre_eV": -3.34, "lower_mark_eV": -5.1, "upper_mark_eV": -0.7}, "Rh 4d": {"electrons_per_atom": 8.3, "centre_eV": -3.25, "lower_mark_eV": -4.7, "upper_mark_eV": -1.7}}, "states_at_the_fermi_level_per_eV_per_atom": 0.65, "mean_states_per_eV_per_atom_in_ranges_from_the_fermi_level": {"−1.5 to 0 eV": 0.45, "−0.3 to 0 eV": 0.64, "0 to 0.3 eV": 0.68, "0 to 1.5 eV": 0.97}, "shares_at_the_fermi_level_percent": {"Rh 4d": 40, "Hf 5d": 35, "Y 4d": 10, "the rest": 16}, "states_at_the_fermi_level_per_eV_per_atom_of_its_element": {"Y 4d": 0.62, "Hf 5d": 0.56, "Rh 4d": 0.51}}, "structure": {"cell": {"a": 3.259, "c": 16.865}, "sites": [["Y", "1a", 0, 0, 0], ["Hf", "2g", 0, 0, 0.2095], ["Hf", "2g", 0, 0, 0.4043], ["Rh", "1d", 0.5, 0.5, 0.5], ["Rh", "2h", 0.5, 0.5, 0.1246], ["Rh", "2h", 0.5, 0.5, 0.3116]], "relaxed_in": "r²SCAN", "starting_structure": "a calculated one from the Alexandria database"}, "ground_state": {"method": "r²SCAN", "program": "our DFT code", "energy_above_hull_meV_per_atom": 26, "magnetic_order": "none"}, "notes_on_the_results": {"notes": ["Within 1.5 eV of the Fermi level the density of states, per eV and atom and averaged over about 0.1 eV, is highest (1.19) at +1.05 eV. Within 1.5 eV of the Fermi level it is lowest (0.26) at −1.05 eV."]}, "run_times": {"this_property": ["Our DFT code, r²SCAN single point with density of states (10 atoms, 363 k-points, 1,600-point k-mesh for the density of states): 29 s on 16 vCPUs (AMD EPYC)."]}}